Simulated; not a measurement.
{"formula": "Zn2SnSiAs4", "space_group": "I-4", "property": "doping limits", "method": {"name": "r²SCAN supercells of the charged native defects, at one k-point, corrected for their size, and set against HSE06's band edges", "program": "VASP 6.6.1, with our DFT code for the band edges and the permittivity, and pydefect 0.10.1 for the correction", "known_error": "Where two crystals' limits differed by 0.75 eV or more, the one with the lower value had reached the higher measured carrier density in 26 of 26 p-type pairs, mostly against three oxides, and 36 of 47 n-type ones, and in wide gaps the limits can be too hopeful by 0.7 eV or more."}, "notes": ["The limits are from vacancies of Zn, Sn, Si and As; the vacancy of a whole SiAs₄ ion; interstitial Zn, Sn, Si and As; the antisites As on Zn, As on Si, As on Sn, Zn on As, Si on Zn, Sn on Zn, Zn on Si, Zn on Sn, Si on As, Sn on As and Sn on Si. Net charges are in brackets, with any spin. With its electrons paired, each is taken at its usual charges, or, if it has none, at growing charges of both signs, up to one that is too great for it, and beyond 4 only as far as its ions' full charges lead. Unpaired electrons are tried where one of those states has a level for them. A listed state needn't be the defect's stable one anywhere in the gap, and at a high charge may include carriers that the host traps beside it. No molecular ion was calculated as an interstitial. The supercell has 48 atoms, and its images lie 10.7 Å apart. There, at one mean-value k-point, away from Γ, VASP relaxed 89 defect structures with PBEsol, and then, with r²SCAN, each defect's best at each charge that it held. A relaxation stops, often at its first step in the second functional, once it is predicted to gain under 4 meV more in the first or 8 meV in the second, and that gain is counted. One that runs out of steps may have up to 50 meV left. The size correction (after Kumagai and Oba) uses a static permittivity of 14.0 to 14.2 by axis.", "A limit is the Fermi level at which the first of these native defects costs nothing, and says nothing of whether a dopant dissolves or is shallow."], "caution": "Some of these results are doubtful; see the notes after them.", "values": {"host_band_gap_eV": 1.36, "p_type_limit_above_valence_band_eV": -0.22, "n_type_limit_below_conduction_band_eV": 0.16, "growth_for_these_limits": "the best for each doping"}, "structure": {"cell": {"a": 5.733, "c": 11.356}, "sites": [["Zn", "2a", 0, 0, 0], ["Zn", "2c", 0, 0.5, 0.25], ["Sn", "2b", 0, 0, 0.5], ["Si", "2d", 0, 0.5, 0.75], ["As", "8g", 0.2297, 0.2454, 0.8672]], "relaxed_in": "r²SCAN", "starting_structure": "a calculated one from the Open Quantum Materials Database"}, "ground_state": {"method": "r²SCAN", "program": "our DFT code", "energy_above_hull_meV_per_atom": 7, "magnetic_order": "none"}, "notes_on_the_results": {"notes": ["Aligned by the mean electrostatic potential, HSE06's valence-band top lies 0.20 eV below r²SCAN's, and its conduction-band bottom 0.19 eV above r²SCAN's, whose gap is 0.97 eV with the supercell's settings. These values leave out spin–orbit coupling, which narrows the ground state's gap by 0.10 eV. The chemical potentials are bounded by the crystal's competing phases, calculated in our DFT code with r²SCAN at 0 K. Any lower form of its own formula is ignored. These energies put the crystal 7 meV per atom above its competing phases of other formulas, which is within the functional's error, so it is taken as level with them, which narrows the chemical potentials' range or fixes them.", "p-type limit: −0.22 eV, counted from the valence-band top into the gap, and so inside the band. Only with the Fermi level there would Sn on Zn (2+) cost nothing. By HSE06's edges that is too near the edge to tell whether p-type doping is hindered. This is with chemical potentials, counted from the elements at 0 K, of −0.22 eV for Zn, −0.37 eV for Sn, −0.45 eV for Si and −0.23 eV for As, in equilibrium with solid ZnSiAs₂ from the Materials Project, solid ZnSnAs₂ from the Materials Project, solid Zn₃As₂ from the Materials Project and solid ZnAs₂ from the Materials Project.", "In that growth, with the Fermi level at the valence-band top, the formation energies, in the order in which the donors would pin it, are 0.44 eV for Sn on Zn (2+), 0.56 eV for Si on Zn (2+), 0.36 eV for As on Si (+), 0.40 eV for As on Sn (+), 0.98 eV for interstitial Zn (2+), 1.68 eV for As on Zn (3+), 1.59 eV for As on Zn (2+, spin 1/2), 2.52 eV for Zn on As (3+), 1.94 eV for Zn on As (2+, spin 1/2), 3.93 eV for interstitial Si (4+), 4.49 eV for interstitial Sn (4+), 3.37 eV for interstitial Si (3+, spin 1/2), 8.01 eV for the SiAs₄ vacancy (7+, spin 1/2), 9.76 eV for the SiAs₄ vacancy (8+), 3.73 eV for interstitial As (3+), 2.98 eV for interstitial Si (2+), 1.57 eV for Sn on Zn (+, spin 1/2), 1.59 eV for Zn on As (+), 1.63 eV for the As vacancy (+), 3.27 eV for interstitial Sn (2+), 3.37 eV for interstitial As (2+, spin 1/2), 1.70 eV for As on Zn (+), 1.88 eV for interstitial Zn (+, spin 1/2), 1.89 eV for Si on Zn (+, spin 1/2), 2.86 eV for interstitial As (+), 3.88 eV for interstitial Si (+, spin 1/2) and 4.10 eV for interstitial Sn (+, spin 1/2). Where a defect costs more at a greater charge, by these energies it never takes that charge with the Fermi level in the gap. Sn on Zn (2+) has 4 As at 2.60 Å, where Zn had 4 As at 2.45 Å.", "n-type limit: 0.16 eV, counted from the conduction-band bottom into the gap. With the Fermi level there, Zn on Sn (2−) costs nothing. By HSE06's edges that is too near the edge to tell whether n-type doping is hindered. This is with chemical potentials, counted from the elements at 0 K, of −0.78 eV for Zn, −0.09 eV for Sn, −0.16 eV for Si and −0.09 eV for As, in equilibrium with solid ZnSiAs₂ from the Materials Project, solid ZnSnAs₂ from the Materials Project, solid SiAs (structure by analogy) and solid SiAs₂ from the Materials Project. The limit depends on how stable solid SiAs really is, for which only a predicted structure was used.", "In that growth, with the Fermi level at the conduction-band bottom, the formation energies, in the order in which the acceptors would pin it, are −0.33 eV for Zn on Sn (2−), −0.25 eV for Zn on Si (2−), −0.18 eV for the Zn vacancy (2−), 1.47 eV for the Si vacancy (4−), 1.54 eV for the Sn vacancy (4−), 1.41 eV for the Si vacancy (3−, spin 1/2), 1.48 eV for the Sn vacancy (3−, spin 1/2), 1.05 eV for Sn on Si (2−), 0.60 eV for Si on As (−), 0.67 eV for Zn on Si (−, spin 1/2), 2.45 eV for the As vacancy (3−), 0.93 eV for Sn on As (−), 2.83 eV for Zn on As (3−), 2.50 eV for Zn on As (2−, spin 1/2), 5.48 eV for interstitial As (4−, spin 1/2), 4.17 eV for interstitial As (3−), 1.77 eV for the As vacancy (−), 3.73 eV for interstitial As (2−, spin 1/2), 2.48 eV for Zn on As (−) and 2.83 eV for interstitial As (−). Where a defect costs more at a greater charge, by these energies it never takes that charge with the Fermi level in the gap. Zn on Sn (2−) has 4 As at 2.45 Å, where Sn had 4 As at 2.61 Å.", "The As vacancy (3+), the As vacancy (2+), interstitial Sn (3+), Zn on As (5+), Zn on As (4+) and Zn on Sn (−) are left out, since each doesn't hold that charge here, and takes electrons from the valence band or from distant atoms. The As vacancy (2−), Sn on Si (−) and Sn on Si (3−) are left out, since each doesn't hold that charge here, and gives electrons to the conduction band or to distant atoms. Whether a defect holds a charge was tested only in PBEsol or r²SCAN, so a state that is left out might be held with the Fermi level between r²SCAN's band edge and HSE06's. Both limits lie beyond r²SCAN's own band edges, so such a state could pin the Fermi level sooner. A hole or an electron in a wide orbital that is made of a band's own states is taken to move with that band's edge from r²SCAN to HSE06. The formation energies above include that change, which is 0.39 eV for the SiAs₄ vacancy (8+), 0.39 eV for interstitial As (3+), 0.39 eV for interstitial Si (4+), 0.20 eV for interstitial Si (3+, spin 1/2), 0.39 eV for interstitial Sn (4+), 0.39 eV for Zn on As (3+), 0.20 eV for Zn on As (2+, spin 1/2), 0.19 eV for Si on Zn (+, spin 1/2), 0.19 eV for interstitial As (4−, spin 1/2) and 0.20 eV for Zn on Si (−, spin 1/2).", "The remaining notes are on the crystal's structure and ground state.", "At its size, the gap in r²SCAN is typically 20 to 40% too narrow, by our tests, and can be under half the real one."]}, "run_times": {"this_property": ["Our DFT code, r²SCAN single point (8 atoms, 4×4×4 k-mesh): 9 s on 4 vCPUs (AMD EPYC).", "Our DFT code, HSE06 single point with band energies (8 atoms, 75 k-points, bands at 3 k-points): 60 s on 16 vCPUs (AMD EPYC).", "Our DFT code, r²SCAN single point with band energies (8 atoms, 5×5×5 k-mesh, bands at 4 k-points): 12 s on 4 vCPUs (AMD EPYC).", "Our DFT code, r²SCAN DFPT Γ-point phonons, permittivity and Born charges with their ground state (8 atoms, 128 k-points, further k-points of its own for the field's response): 63 s on 16 vCPUs (AMD EPYC).", "pydefect, finite-size charge corrections, 138 runs: 2 to 3 s each on 4 vCPUs, summing to 4.8 min.", "Its runs, timed or not, include those on the perfect crystal, and any on an element, but not those behind its hull of competing phases."]}}